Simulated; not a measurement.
{"formula": "NaBaFeCmO6", "space_group": "F-43m", "property": "magnetic ordering temperature, exchange couplings and magnons", "method": {"name": "r²SCAN linear response, with a classical Monte Carlo", "program": "The DFT code and UppASD 6.0.2", "known_error": "For each of ten metals of 3d elements in our tests, it gave too high an ordering temperature, by a factor of up to two, and for SrFeO₃ by four."}, "notes": ["The spins are turned slightly, with all the electrons free to relax, and the energy is mapped on E = −Σ J e·e over pairs of unit vectors, so a positive J favours parallel spins.", "The response is on a k-mesh of 216 points, with 112 empty bands and a smearing of 0.05 eV.", "The response leaves out the U with which the crystal was relaxed.", "The Curie–Weiss temperature is much rougher than an ordering temperature, and can have the wrong sign where couplings compete.", "The remaining notes are on the crystal's structure and ground state.", "Nearly all the compounds of Cm from which the hull is built are copies of like elements' compounds, so a missing competing phase is likelier than usual.", "The ground state's two gaps alone don't show whether spin–orbit coupling has inverted the bands.", "r²SCAN+U can choose the wrong magnetic order, or give one to a crystal that really has none."], "caution": "Some of these results are doubtful; see the notes after them.", "structure": {"cell": {"a": 8.122}, "sites": [["Na", "4a", 0, 0, 0], ["Ba", "4b", 0.5, 0.5, 0.5], ["Fe", "4c", 0.25, 0.25, 0.25], ["Cm", "4d", 0.75, 0.75, 0.75], ["O", "24g", 0.0085, 0.25, 0.25]], "relaxed_in": "r²SCAN+U (U = 2.5 eV on Fe)", "starting_structure": "a guess, made by putting other elements into another crystal's structure, with its cell estimated from like compounds, by learned potentials and a fit to DFT's volumes"}, "values": {"curie_temperature_K": null}, "ground_state": {"method": "r²SCAN+U", "program": "dft", "energy_above_hull_meV_per_atom": 91, "magnetic_order": "ferromagnetic"}, "notes_on_the_results": {"notes": ["Because of the f moments of Cm, none of the figures below is given as a value.", "An oxide or a halide without a gap is often a false metal, whose couplings can be far from the real crystal's.", "In this calculation it is a metal. Its spins are Fe 3.89 and Cm 5.09 μB, with what they induce around them. Spin–orbit coupling is left out, and the functional describes the f moments of Cm badly, so what follows may be far from the truth.", "The chief couplings in meV, each with the first atom's number of such neighbours: Fe–Cm +33.2 (6 at 4.06 Å); Fe–Fe −2.5 (12 at 5.74 Å), +4.0 (6 at 8.12 Å); Cm–Cm +8.9 (6 at 8.12 Å).", "All of one atom's couplings add up to: Fe +195, Cm +261 meV. The model fades them out between 7 and 14 Å, and each sum is of the faded ones, though the chief couplings are given whole.", "In the model this order is stable against every small turn, so no spiral, canting or other order lies lower.", "In a classical Monte Carlo (UppASD) it orders at 705 K, against 891 K in mean field. The Curie–Weiss temperature is +887 K.", "Magnons, by UppASD's linear spin-wave theory without anisotropy: their band is 184 meV wide, and the stiffness D of ħω = Dq² is 424 meV Å². That is an exchange stiffness A of 11 pJ/m. The higher magnons would be broadened by the electrons' spin flips.", "The remaining notes are on the crystal's structure and ground state.", "The Fe ions lie on a symmetry axis and, by a rough count from the net moment, may have their d level partly filled, and no run started from a Jahn–Teller distortion that alternates from ion to ion. So r²SCAN+U could have missed a gap that needs such a distortion, or an order of the orbitals or charges.", "The crystal comes out as a metal with its U, which suits insulators: a U favours moments, and an order of charges or orbitals that would open a gap can be missed."]}, "run_times": {"this_property": ["r²SCAN single point (10 atoms, 5×5×5 k-mesh, spin-polarised, light settings): 20 s on 4 vCPUs (Intel Xeon).", "r²SCAN single point with exchange couplings (10 atoms, 6×6×6 k-mesh, spin-polarised): 2.4 min on 16 vCPUs (Intel Xeon).", "UppASD, classical Heisenberg Monte Carlo temperature scan with the model's ground state and spin waves (2 spins and 170 couplings per cell, supercells of some thousands of spins): 31 s on 16 vCPUs (AMD EPYC).", "Together these used 47 vCPU-minutes."]}}